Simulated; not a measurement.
{"formula": "Fe4Ge", "space_group": "I4/m", "property": "optical response and colour of a metal", "method": {"name": "r²SCAN", "program": "dft", "known_error": "In our tests on 21 metals, its reflectance near 633 nm missed the measured one by 4 percentage points in the median, but by 19 to 28 in copper, TiN and AuAl₂, and in an earlier test by 38 in VN."}, "notes": ["The spectrum is that of independent particles, without local fields or spin–orbit coupling. The free electrons' damping isn't calculated, but taken as 0.1 eV. The transitions between bands are smeared by 0.1 eV, and their lifetimes, which would smooth peaks and dips, are left out.", "A reflectance is a flat surface's at normal incidence, and the colour is that of its mirror reflection in daylight. They and ε are means over polarisations. The film is free-standing and has that mean ε, and the sunlight is AM1.5G. The sphere is far smaller than the wavelength, and a value for a range is a mean over photon energy.", "These are the figures of the magnetic order that is given, and can change much with that order. The plasma energy and colour can be far off if the moments are false.", "The lowest plasmon is taken as the first energy at which ε₁ rises through zero with an ε₂ under 2, or under 5 if that zero is sharp. The strongest peak of energy loss can lie far higher. Over 8 eV ε₁ often grazes zero, so the plasmon can be many eV wide, and another zero could have counted. Its energy hasn't been tested against measurement.", "The remaining notes are on the crystal's structure and ground state.", "r²SCAN puts the magnetic metals Cr, Fe and Co too low in energy beside many of their compounds, so one that has been made can seem unstable, most of all where that element is among its competing phases.", "r²SCAN can give a metal moments that are too large, or that the real one lacks, and can choose the wrong order."], "values": {"unscreened_plasma_energy_of_free_electrons_eV": 5.42, "least_unscreened_plasma_energy_over_polarisations_eV": 5.36, "polarisation_of_plasmon_and_onset": "none, as they are those of the mean ε", "lowest_plasmon_eV": 17.63, "interband_onset_eV": null, "reflectance_percent": {"450 nm": 50, "550 nm": 53, "633 nm": 53, "650 nm": 54}, "permittivity_at_633_nm": {"ε1": -1.5, "ε2": 17}, "interband_ε2": {"0.5 eV": 67, "0.75 eV": 38, "1 eV": 27, "1.25 eV": 24, "1.5 eV": 22, "2 eV": 17, "3 eV": 14, "5 eV": 7.4}, "plasmonic_quality_−ε1/ε2_at_633_nm": 0.09, "colour_CIELAB": {"L*": 78, "a*": 0, "b*": 2, "C*": 2}, "sunlight_absorbed_by_an_opaque_piece_percent": 39, "daylight_through_a_10_nm_film_percent": 25, "width_of_hyperbolic_range_eV": 0.0, "absorption_of_a_small_sphere_in_water_um2_per_um3": {"400 to 700 nm": 16, "700 to 1350 nm": 5.7}, "mean_interband_ε2_from_800_to_2500_nm": 32}, "structure": {"cell": {"a": 6.333, "c": 3.029}, "sites": [["Fe", "8h", 0.1934, 0.3941, 0], ["Ge", "2a", 0, 0, 0]], "relaxed_in": "r²SCAN", "starting_structure": "a calculated one from the Alexandria database"}, "ground_state": {"method": "r²SCAN", "program": "dft", "energy_above_hull_meV_per_atom": 36, "magnetic_order": "ferromagnetic"}, "notes_on_the_results": {"notes": ["The free electrons' plasma energy is 5.42 eV (5.4 across c and 5.5 along c). The mean ε₁ first rises through zero at 5.71 eV, but with an ε₂ of 6.9 that is too damped to count as a plasmon. The lowest zero that is sharp, or has little loss, is the plasmon at 17.63 eV.", "The mean ε₂ of the transitions between bands is already over 1 at 0.3 eV, the lowest energy that is looked at, so no onset is given. A clear window, in which it stays under 1 just above the plasmon, is looked for only where the plasmon lies under 5 eV.", "At 633 nm, depending on the polarisation, it reflects 54% across c and 51% along c, a contrast of 4 points by the unrounded values.", "The absorption of a small sphere of it in water has no strong, clear peak between 0.5 and 5 eV, but rises to 63 μm² per μm³ by 5 eV. The sphere's plasmon needs ε₁ near −3.5 and a small ε₂.", "From 5.30 eV to 6.10 eV, ε₁ is negative for one polarisation and positive for another, and that is the widest of several such stretches. But to count as hyperbolic it has to be larger in size than ε₂ in both, and no such range is 0.05 eV wide. Within that stretch it comes nearest at 5.66 eV, where ε is −0.43 + 6.8i across c and 0.47 + 7.4i along c.", "The remaining notes are on the crystal's structure and ground state.", "Another structure of this formula, one built by analogy with a form of Pd₄Ge, in space group P-1, lies 31 meV per atom below the crystal."]}, "run_times": {"this_property": ["r²SCAN single point with independent-particle optics (5 atoms, 1,536 k-points, 41 empty bands, spin-polarised): 24 min on 4 vCPUs (AMD EPYC)."]}}